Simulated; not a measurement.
{"formula": "AgCu3F7", "space_group": "C2/m", "property": "a calculation that gave no result", "of": {"calculation": "magnetocrystalline anisotropy", "settings": {"functional": "r2SCAN", "self-consistent": false}}, "method": {"name": "magnetocrystalline anisotropy, for the crystal as relaxed in r²SCAN+U (U = 3 eV on Cu)", "program": "dft"}, "notes": ["The remaining notes are on the crystal's structure and ground state.", "In our tests on five chlorides and bromides, the gap in r²SCAN with a U was up to 1.5 eV too narrow. We have tested no fluoride, whose gap may be several eV too narrow.", "r²SCAN+U can choose the wrong magnetic order, or give one to a crystal that really has none.", "Where Cu is beyond divalent, the gap and the moments can be false: r²SCAN with a U gave both to LaCuO₃, whose films are paramagnetic metals (Wang et al., arXiv:2504.07369, 2025)."], "structure": {"cell": {"a": 7.627, "b": 7.11, "c": 5.456, "beta": 113.99}, "sites": [["Ag", "2a", 0, 0, 0], ["Cu", "2b", 0, 0.5, 0], ["Cu", "4h", 0, 0.2789, 0.5], ["F", "2c", 0, 0, 0.5], ["F", "4i", 0.341, 0, 0.2663], ["F", "8j", 0.1193, 0.3, 0.2547]], "relaxed_in": "r²SCAN+U (U = 3 eV on Cu)", "starting_structure": "a calculated one from the Alexandria database"}, "ground_state": {"method": "r²SCAN+U", "program": "dft", "energy_above_hull_meV_per_atom": 73, "magnetic_order": "antiferromagnetic"}, "notes_on_the_results": {"notes": ["The anisotropy is not settled, since second variation couldn't be solved, and self-consistent runs alone aren't made for an order of so low a symmetry. The finest k-mesh has 60 points, with a smearing of 0.05 eV."]}, "run_times": {"this_calculation": ["r²SCAN single point with force-theorem magnetic anisotropy, stopped by an error (22 atoms, 40 k-points, spin-polarised): 50 s on 16 vCPUs (AMD EPYC).", "r²SCAN single point, 2 runs (22 atoms, spin-polarised): 29 s (40 k-points) and 44 s (60 k-points) on 16 vCPUs (AMD EPYC).", "pymatgen, Ewald sums of magnetic dipoles: 1 s on 4 vCPUs (AMD EPYC).", "Together these used 33 vCPU-minutes."]}}